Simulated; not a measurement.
{"formula": "Hg4CdS5", "space_group": "P3m1", "property": "spontaneous polarisation and its reversal", "method": {"name": "r²SCAN+rVV10, with a search for a non-polar structure from which the Berry phase could be followed, at 0 K", "program": "The DFT code, with our own scripts for that search", "known_error": "The error of these figures isn't known, since our tests against measurement counted no such run."}, "notes": ["The search went on to far references, which take a large shear, or a shift of over 1.2 Å for some atom or 0.56 Å as a root mean square.", "Of three far references that were found, DFT was given only the one that a learned potential, PET-OMat, chose after relaxing each itself. No value here is the potential's.", "The values leave out spin–orbit coupling."], "caution": "The crystal's structure or ground state is in some doubt; see the notes after the results.", "structure": {"cell": {"a": 4.165, "c": 33.946}, "sites": [["Hg", "1a", 0, 0, 0], ["Hg", "1a", 0, 0, 0.1988], ["Hg", "1a", 0, 0, 0.3979], ["Hg", "1a", 0, 0, 0.5987], ["Hg", "1a", 0, 0, 0.7994], ["Hg", "1b", "1/3", "2/3", 0.4984], ["Hg", "1b", "1/3", "2/3", 0.6991], ["Hg", "1b", "1/3", "2/3", 0.8998], ["Cd", "1b", "1/3", "2/3", 0.1], ["Cd", "1b", "1/3", "2/3", 0.2989], ["S", "1a", 0, 0, 0.1235], ["S", "1a", 0, 0, 0.3225], ["S", "1a", 0, 0, 0.5233], ["S", "1a", 0, 0, 0.724], ["S", "1a", 0, 0, 0.9247], ["S", "1b", "1/3", "2/3", 0.025], ["S", "1b", "1/3", "2/3", 0.224], ["S", "1b", "1/3", "2/3", 0.423], ["S", "1b", "1/3", "2/3", 0.6237], ["S", "1b", "1/3", "2/3", 0.8244]], "relaxed_in": "r²SCAN+rVV10", "starting_structure": "a calculated one from the Alexandria database"}, "values": {"spontaneous_polarisation_μC_per_cm2": null, "switching_barrier_upper_bound_meV_per_atom": null, "polar_well_depth_upper_bound_meV_per_atom": null, "ideal_switching_field_upper_bound_MV_per_cm": null}, "ground_state": {"method": "r²SCAN+rVV10", "program": "dft", "energy_above_hull_meV_per_atom": 36, "magnetic_order": "none"}, "notes_on_the_results": {"notes": ["This run failed a check, so its figures are only in these notes, as calculated, and aren't given as values. In r²SCAN+rVV10 the crystal's own gap is only 0.07 eV, under our limit of 0.15 eV, below which a Berry phase may not be converged.", "No polarisation or barrier is given. The reference is a non-polar structure halfway to the reversed crystal, but it has no gap, or nearly none, in r²SCAN+rVV10 (whose gaps are usually too narrow). Each atom is taken straight to a nearby place of its kind in the reversed copy, so routes on which a group turns far, and most on which layers slide, aren't tried.", "Relaxed with its symmetry held, the reference has space group P-6m2, and came out 78.0 meV per atom above the crystal.", "With its own axes and origin, it has a = 4.334 Å and c = 30.62 Å, with Hg at 1a (0, 0, 0), Hg at 1d (1/3, 2/3, 0.5), Hg at 2g (0, 0, 0.1954), Hg at 2g (0, 0, 0.3987), Hg at 2h (1/3, 2/3, 0.2977), Cd at 2h (1/3, 2/3, 0.0982), S at 1b (0, 0, 0.5), S at 1c (1/3, 2/3, 0), S at 2g (0, 0, 0.0976), S at 2g (0, 0, 0.2968), S at 2h (1/3, 2/3, 0.1944) and S at 2h (1/3, 2/3, 0.3984).", "A far one, in space group P4/mmm, lies 89.3 meV per atom above the crystal. It gives no polarisation, since it has no gap, or nearly none, in r²SCAN+rVV10 (whose gaps are usually too narrow).", "The remaining notes are on the crystal's structure and ground state.", "In r²SCAN+rVV10, a gap as narrow as this crystal's is often half the real one, or less."]}, "run_times": {"this_property": ["r²SCAN+rVV10 relaxation, 5 runs (20 atoms): from 26 s (162 k-points, 2 steps) to 55 s (162 k-points, 8 steps) on 16 vCPUs (AMD EPYC), summing to 3.2 min.", "The learned potential PET-OMat, screening of polarisation-switching paths (20 atoms, 3 paths): 28 s on 4 vCPUs (AMD EPYC).", "r²SCAN+rVV10 single point (20 atoms, 242 k-points): 17 s on 16 vCPUs (AMD EPYC).", "Together these used 57 vCPU-minutes."]}}